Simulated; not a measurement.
{"material": "amorphous TiO₂", "defect": "Nb in place of Ti", "method": "These results are calculated by density functional theory, in the hybrid HSE06 unless a key names another functional. The film is modelled by 6 periodic cells, with no surface, which were chosen from 8 for a low energy and a wide gap. First the learned potential PET-MAD-S 1.6 quenched them from the melt at about 50 K/ps, with springs to keep hot anions from pairing. r²SCAN then aged each by keeping whichever of over 100 local disturbances lowered it, and r²SCAN+rVV10 relaxed it to zero stress. Plain r²SCAN then relaxed its atoms once more. Each site is a random Ti atom of a cell. The film only relaxes about the defect, and isn't melted or annealed with it, so an impurity that was there during growth may be bonded otherwise. Our plane-wave PAW DFT code relaxed each charge at fixed volume and spin, first in r²SCAN (500 eV) from distorted starts and from the neighbouring charges' structures, and then in HSE06 (450 eV) from the best of those, at Γ. Spin–orbit coupling and zero-point motion are left out. Charged cells have Kumagai and Oba's correction, and vertical levels that of Gake et al., both in our own code, with the film's dielectric constants from perturbation theory in r²SCAN, at Γ in one to three of its cells.", "known_error": "In our tests, mostly on vacancies, H and main-group guests in oxides and nitrides, a site's thermodynamic level in HSE06 moved by 0.05 eV in VASP at the same structures (root mean square), by 0.2 in a cell four times as large, and by 0.2 with 60% more starts, which moved a mean of six sites by 0.1. Most hardly moved, and a few by 1 eV or more. Those starts moved HSE06's vertical levels by 0.4 eV, and formation energies in both HSE06 and r²SCAN by 0.2, apart from two sites in Si₃N₄. Where we compared them, HSE06's gaps of such cells lay from about 1.5 eV under measured ones (SiO₂ and AlN) to about 1 over (Nb₂O₅), so whether a level near an edge is in a real film's gap isn't settled.", "check_against_measurements": "In HSE06, eleven vertical levels in amorphous oxides were 0.9 eV from measured absorption, photoemission and detrapping energies (root mean square), which misses our bar of 0.6, though an absorption also has the attraction that these leave out. The error in a change was 1.2 eV, against 2.1 for predicting none. HSE06's thermodynamic levels in two silicate glasses failed against redox potentials in melts: under 80% of pairs were in order, and changes were worse than predicting none. A melt compensates each charge and these cells don't, and the errors follow the defect's charge, by about 1 eV for each unit.", "definitions": "A level is the Fermi level at which two relaxed charges are equal in energy, whatever barrier lies between them. A vertical level keeps the atoms of its first charge, and has no attraction between electron and hole. Each method's edges are its own highest filled and lowest empty levels of the same cell with nothing added. They can be tail states, and they and the film's own traps can lie on the miscoordinated atoms that a fast quench leaves. U is the level at which a charge gains an electron less that at which it loses one. It is given only at sites where every carrier is on or beside the defect, and the spin on the Nb changes in both steps with no bond between anions made or broken, so its mean needn't be the difference of the mean levels. A carrier counts as spread if under about half of it lies in a sphere of 15 atoms' volume. So small a cell can't hold a shallow, hydrogen-like state. A state with no unpaired electron is spin-restricted. Each method has its own state of each charge, which is the lowest that it found, except that one with a spread carrier has to be 0.7 eV lower to count, and one with a carrier trapped elsewhere 0.5 eV. Charges that weren't tried can be lower, as the film itself can trap further carriers. A bond is any contact within 0.45 Å of the covalent radii's sum that no third atom bridges at over 80°. Formation energies have the Fermi level at the method's own valence edge, and exchange atoms with bcc Nb and ω-Ti. They leave out what the glass itself gained, where undoing the defect shows a gain. If the Nb held all the change, its formal valence would be the charge plus 4. An atom's spin or share is that in its Voronoi cell.", "charges_tried": ["+1", "0", "−1"], "site": "1 of 6", "place_angstrom": [3.32, 10.65, 10.24], "bonds_of_the_Ti_that_was_there_in_r2scan": "O at 1.78, O at 1.88, O at 1.90, O at 1.93, O at 1.93 Å", "the_host_cells_atoms_by_number_of_bonds_in_r2scan": {"O": {"2": 14, "3": 55, "4": 3}, "Ti": {"4": 1, "5": 11, "6": 22, "7": 2}}, "structure_before_relaxing_made_from_the_r2scan_host": {"lattice_angstrom": [[10.664, 0.099, 0.021], [0.099, 10.546, 0.112], [0.021, 0.118, 11.075]], "positions_angstrom": {"O1": [8.8, 3.4, 10.56], "O2": [9.72, 7.33, 10.16], "O3": [4.75, 6.49, 8.78], "O4": [3.1, 1.81, 10.62], "O5": [5.94, 9.86, 2.09], "O6": [5.13, 2.06, 8.07], "O7": [6.82, 10.5, 8.27], "O8": [3.29, 4.92, 2.75], "O9": [7.16, 10.32, 5.16], "O10": [10.29, 5.09, 1.02], "O11": [1.79, 2.48, 8.04], "O12": [2.86, 7.14, 7.31], "O13": [4.77, 0.85, 5.67], "O14": [10.26, 10.37, 5.11], "O15": [7.7, 7.9, 4.35], "O16": [4.46, 7.49, 2.28], "O17": [3.17, 9.18, 0.49], "O18": [6.52, 1.99, 11.0], "O19": [8.03, 10.03, 11.21], "O20": [10.56, 7.24, 7.83], "O21": [1.97, 7.42, 9.89], "O22": [2.68, 9.36, 2.98], "O23": [3.44, 0.05, 8.22], "O24": [3.84, 6.53, 4.94], "O25": [1.55, 10.35, 9.68], "O26": [4.18, 1.03, 3.21], "O27": [5.15, 9.0, 4.48], "O28": [8.65, 10.0, 3.05], "O29": [1.54, 6.83, 1.8], "O30": [9.84, 3.79, 7.91], "O31": [1.67, 1.27, 3.7], "O32": [7.6, 3.96, 4.65], "O33": [9.68, 2.14, 3.57], "O34": [9.09, 7.87, 1.73], "O35": [2.23, 4.7, 11.14], "O36": [9.08, 6.11, 3.54], "O37": [8.79, 5.57, 6.03], "O38": [9.51, 9.46, 8.94], "O39": [1.17, 9.17, 7.6], "O40": [0.3, 9.16, 2.86], "O41": [4.83, 3.27, 4.34], "O42": [8.1, 3.45, 1.87], "O43": [4.47, 4.78, 6.66], "O44": [0.3, 9.07, 0.34], "O45": [8.47, 1.62, 6.17], "O46": [6.2, 7.94, 11.08], "O47": [2.41, 3.32, 5.16], "O48": [3.74, 4.14, 9.2], "O49": [6.92, 1.63, 3.42], "O50": [5.19, 10.28, 10.47], "O51": [0.47, 2.68, 10.43], "O52": [5.61, 3.86, 1.54], "O53": [7.49, 5.64, 0.33], "O54": [6.21, 4.44, 9.73], "O55": [10.56, 7.53, 4.98], "O56": [2.18, 8.62, 5.2], "O57": [6.32, 6.72, 5.97], "O58": [9.71, 1.13, 1.04], "O59": [5.24, 8.75, 7.02], "O60": [1.5, 4.92, 8.7], "O61": [6.12, 5.5, 3.34], "O62": [4.41, 6.05, 11.19], "O63": [0.78, 4.79, 3.56], "O64": [0.85, 3.05, 1.94], "O65": [8.29, 8.88, 6.92], "O66": [8.31, 1.38, 9.09], "O67": [10.45, 3.67, 5.52], "O68": [1.2, 5.61, 6.14], "O69": [10.38, 1.09, 7.86], "O70": [7.39, 6.85, 8.74], "O71": [2.15, 0.57, 5.9], "O72": [7.06, 3.81, 7.34], "Ti73": [9.82, 2.92, 1.1], "Ti74": [3.1, 5.91, 9.79], "Ti75": [6.64, 3.42, 3.13], "Ti76": [5.33, 3.8, 8.12], "Ti77": [4.73, 5.55, 1.94], "Ti78": [8.93, 7.76, 8.34], "Ti79": [7.44, 5.97, 4.61], "Ti80": [0.98, 4.05, 7.27], "Ti81": [3.41, 1.68, 4.71], "Ti82": [3.72, 8.1, 3.95], "Ti83": [9.38, 8.11, 3.58], "Ti84": [5.81, 10.7, 3.7], "Ti85": [1.64, 8.59, 1.57], "Ti86": [0.62, 2.85, 3.87], "Ti87": [0.65, 8.61, 9.5], "Ti88": [4.6, 6.89, 6.95], "Ti89": [1.29, 10.05, 4.34], "Ti90": [9.83, 2.5, 9.2], "Ti91": [6.24, 6.41, 10.04], "Ti92": [1.54, 0.41, 7.6], "Ti93": [1.39, 4.95, 1.73], "Ti94": [1.28, 7.54, 6.52], "Ti95": [9.12, 6.42, 0.58], "Ti96": [3.77, 4.58, 4.9], "Ti97": [5.05, 0.29, 7.38], "Ti98": [10.35, 5.62, 4.93], "Ti99": [9.4, 9.91, 1.3], "Ti100": [5.06, 8.83, 0.93], "Ti101": [8.68, 0.77, 4.37], "Ti102": [2.23, 3.2, 9.84], "Ti103": [8.46, 3.6, 6.33], "Ti104": [6.75, 8.65, 5.86], "Ti105": [7.0, 3.58, 0.18], "Ti106": [6.84, 0.49, 10.09], "Ti107": [8.76, 10.77, 7.73], "Nb108": [3.32, 10.65, 10.24]}}, "gap_in_hse06_ev": 4.27, "gap_in_r2scan_ev": 3.01, "levels": [{"charges": "+1/0", "above_valence_edge_in_hse06_ev": 3.48, "below_conduction_edge_in_hse06_ev": 0.78, "above_valence_edge_in_r2scan_ev": 2.83, "notes_on_hse06": ["Here a carrier lies mainly on the film's atoms beyond the defect's first neighbours at charge 0, in a trap that the film has anyway or that the defect made."]}, {"charges": "0/−1", "above_valence_edge_in_hse06_ev": 3.61, "below_conduction_edge_in_hse06_ev": 0.66, "above_valence_edge_in_r2scan_ev": 2.98, "notes_on_hse06": ["Here a carrier lies mainly on the film's atoms beyond the defect's first neighbours at charge 0 and −1, in a trap that the film has anyway or that the defect made."]}], "states_in_hse06": [{"charge": "+1", "unpaired_electrons": 0, "lowest_of_the_charges_tried_at_fermi_levels": "below 3.48 eV", "formation_energy_in_r2scan_ev": -1.03, "correction_included_in_hse06_ev": 0.14, "bonds_of_the_added_Nb": "O at 1.79, O at 1.89, O at 1.94, O at 1.95, O at 1.96 Å", "unpaired_electrons_tried_in_either_method": [0], "starts": {"HSE06": 1, "r²SCAN": 8}, "largest_force_ev_per_angstrom": 0.037, "relaxed_positions_of_atoms_that_moved_over_0.15_angstrom": {"O41": [4.68, 3.29, 4.44], "O47": [2.37, 3.35, 5.42], "O60": [1.41, 4.76, 8.58], "Ti74": [3.2, 5.93, 9.95], "Ti80": [1.01, 3.9, 7.08], "Ti96": [3.7, 4.61, 5.04], "Ti102": [2.14, 3.34, 9.69]}}, {"charge": "0", "unpaired_electrons": 1, "carriers": "some trapped elsewhere in the film", "lowest_of_the_charges_tried_at_fermi_levels": "above 3.48 eV and below 3.61 eV", "formation_energy_in_r2scan_ev": 1.8, "bonds_of_the_added_Nb": "O at 1.78, O at 1.89, O at 1.94, O at 1.96, O at 1.96 Å", "atoms_with_most_spin": [{"atom": "Ti74", "spin": 0.79, "from_the_added_atom_angstrom": 4.8, "bonds": "O at 1.96, O at 1.99, O at 2.04, O at 2.07, O at 2.10, O at 2.26 Å"}], "other_minima": [{"uncorrected_energy_over_this_in_hse06_ev": 0.54, "unpaired_electrons": 1, "carriers": "on or beside the defect"}], "unpaired_electrons_tried_in_either_method": [1], "starts": {"HSE06": 3, "r²SCAN": 8}, "largest_force_ev_per_angstrom": 0.008, "relaxed_positions_of_atoms_that_moved_over_0.15_angstrom": {"Ti102": [2.2, 3.39, 9.79]}}, {"charge": "−1", "unpaired_electrons": 2, "carriers": "some trapped elsewhere in the film", "lowest_of_the_charges_tried_at_fermi_levels": "above 3.61 eV", "formation_energy_in_r2scan_ev": 4.78, "correction_included_in_hse06_ev": -0.03, "bonds_of_the_added_Nb": "O at 1.78, O at 1.91, O at 1.94, O at 1.94, O at 1.96 Å", "atoms_with_most_spin": [{"atom": "Ti107", "spin": 0.86, "from_the_added_atom_angstrom": 5.9, "bonds": "O at 1.97, O at 2.03, O at 2.06, O at 2.11, O at 2.12, O at 2.14 Å"}, {"atom": "Ti74", "spin": 0.81, "from_the_added_atom_angstrom": 4.8, "bonds": "O at 1.94, O at 2.01, O at 2.05, O at 2.07, O at 2.10, O at 2.27 Å"}], "other_minima": [{"uncorrected_energy_over_this_in_hse06_ev": 0.22, "unpaired_electrons": 2}, {"uncorrected_energy_over_this_in_hse06_ev": 0.39, "unpaired_electrons": 2}, {"uncorrected_energy_over_this_in_hse06_ev": 0.59, "unpaired_electrons": 0}], "unpaired_electrons_tried_in_either_method": [0, 2], "starts": {"HSE06": 5, "r²SCAN": 11}, "largest_force_ev_per_angstrom": 0.032, "relaxed_positions_of_atoms_that_moved_over_0.15_angstrom": {"O45": [8.45, 1.73, 6.06], "Ti102": [2.18, 3.38, 9.76], "Ti107": [8.79, 10.69, 7.58]}}]}